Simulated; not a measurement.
{"reaction": "Fe(iPr-amd)2 + HF → FeF(iPr-amd) + HiPr-amd", "what": "Exchange of iPr-amd in bis(N,N'-diisopropylacetamidinato)iron with HF, in the gas", "ligands": {"iPr-amd": "N,N'-diisopropylacetamidinato"}, "about": "Each species is calculated as one uncharged molecule in vacuum, in its lowest form found, whatever its form in a real solid, liquid or vapour. Molecules are chosen to fill series, and some have never been made.", "series": ["Exchange of iPr-amd in M(iPr-amd)2 with HF, in the gas", "Exchange of iPr-amd in Fe(iPr-amd)2 with a co-reactant, in the gas"], "method": {"program": "The DFT code, in Gaussian basis sets, with all electrons and scalar relativity (X2C).", "structures": "Shapes, conformers and spins were searched with the learned potential OrbMol-v2. The lowest few of each spin were then relaxed in PBE0-D3(BJ), which also gave the harmonic vibrations. That used x2c-TZVPPall on C and H, and the energies' basis on other atoms.", "energies": "Single points on those structures, each with a search for lower electronic states, in x2c-TZVPPall (quadruple zeta from K on) with added diffuse functions, and with no counterpoise correction. Open shells are unrestricted, and so is a singlet where that lowers it. Each species has the spin that is lowest in ωB97M-V, which is the main method. ωB97M(2) is a double hybrid. Its second-order term can fail badly for a partly filled d shell, above all in the first row.", "thermal_terms": "An ideal gas at 1 bar, of rigid rotors with PBE0-D3(BJ)'s unscaled harmonic vibrations. The entropy of modes under about 100 cm⁻¹ is damped by Grimme's formula. Only one conformer counts, so entropies and free energies of floppy molecules are rough. All the methods share these terms, and the spin–orbit shift.", "charges_and_bond_orders": "Intrinsic charges and spin populations come from the DFT code's own form of intrinsic atomic orbitals, and bond orders are Wiberg–Mayer indices in similar orbitals.", "spin_orbit_coupling": "Only degenerate radicals' first-order lowering is counted, from their PBE0 orbitals, or for a free atom from the DFT code's built-in PBE atom."}, "check_against_measurements": "This reaction counts as unchecked, as the check had too few cases like it. On 30 measured exchange enthalpies (nearly all the mean, per ligand, of replacing all of a centre's halides, methyls or hydrides with HF or water), ωB97M-V is off by a mean of 5 kJ/mol (11%), and passes the marks that were set beforehand.", "check_of_the_search": "Of 139 random reactions that were searched again, with 2.5 times the effort and other random starts, 0 of 263 species and 2 of 32 saddles came out over 4 kJ/mol lower. The largest fall in a barrier was 41 kJ/mol (13%). The reaction enthalpies moved by a mean of 0.1 kJ/mol (0.04%). That leaves out 1 whose repeat hadn't ended.", "products_less_reactants": {"enthalpy_at_298_K_kJ_per_mol": {"ωB97M-V": -6.9, "PBE0-D3(BJ)": -4.9, "r²SCAN-D4": -10.0, "ωB97M(2)": 2.4}, "agreement": "The 4 values leave its sign open, as at least one is within 4 kJ/mol of zero. They span 12 kJ/mol, or 181% of ωB97M-V's.", "its_parts_kJ_per_mol": {"ωB97M-V electronic energy": -12.4, "spin–orbit shift": 0.0, "PBE0-D3(BJ) zero-point energy": 10.4, "heating to 298 K": -4.9}, "PBE0-D3(BJ)_entropy_at_298_K_J_per_mol_K": 68, "ωB97M-V_Gibbs_energy_at_1_bar_kJ_per_mol": {"298 K": -27, "500 K": -43, "700 K": -58}, "D3(BJ)_dispersion's_part_of_PBE0's_value_kJ_per_mol": 23.3}, "barrier": {"path": "One step, in the reactant's spin, in which one molecule of the co-reactant binds to the centre, and passes a hydrogen to the leaving ligand's donor atom. No other mechanism was searched, and one may be faster. Any complex of the two reactants isn't calculated here. Where a Lewis acid meets a base such as NH3 or H2O, the barrier from their complex can be higher by 100 kJ/mol or more.", "no_result": "In 32 tries the learned potential OrbMol-v2 found no saddle point that joins these reactants and products. That doesn't show that there is none."}, "species": [{"species": "Fe(iPr-amd)2", "name": "bis(N,N'-diisopropylacetamidinato)iron", "formula": "C16H34FeN4", "spin": "quintet", "⟨S²⟩_in_ωB97M-V": 6.017, "spins_tried": ["singlet", "triplet", "quintet"], "electronic_energies_of_other_low_spins_over_this_one_kJ_per_mol": {"triplet": {"ωB97M-V": 45.3, "PBE0-D3(BJ)": 59.5, "r²SCAN-D4": 41.4, "ωB97M(2)": 22.2}}, "starts_relaxed": {"by the learned potential": 70, "by DFT, until clearly higher": 5}, "in_PBE0-D3(BJ)": {"bonds_to_the_centre": [{"ligand": "iPr-amd", "count": 2, "binds": "by 2 of its 2 possible donor atoms", "distances_Å": {"Fe–N": [2.032, 2.037]}, "sum_of_those_bonds'_orders": 0.7, "ligand's_intrinsic_charge_e": -0.6}], "angles_degrees": {"N–Fe–N": [66, 130, 140]}, "centre's_charge_e": {"intrinsic": 1.2, "Bader": 1.3}, "centre's_intrinsic_spin_population": 3.67, "dipole_moment_D": 0.05, "highest_filled_level_eV": -4.99, "orbital_gap_eV": 4.72, "zero_point_energy_kJ_per_mol": 1279.6, "entropy_at_298_K_J_per_mol_K": 762, "strongest_harmonic_infrared_bands_[cm⁻¹,km/mol]": [[1460, 202], [1541, 190], [1565, 1090], [3039, 186], [3119, 392]], "atoms_Å": "Fe 0.000 0.000 0.000; C 1.042 0.381 -3.492; C 1.595 1.414 -2.524; C 3.087 1.200 -2.296; N 0.859 1.323 -1.289; C 0.757 2.294 -0.393; C 1.227 3.702 -0.604; N 0.191 1.885 0.734; C -0.200 2.766 1.804; C -0.040 2.034 3.126; C -1.638 3.241 1.620; H 1.153 -0.622 -3.071; H 1.569 0.414 -4.447; H -0.020 0.553 -3.671; H 1.455 2.403 -2.982; H 3.644 1.245 -3.235; H 3.493 1.954 -1.620; H 3.254 0.219 -1.843; H 2.007 3.948 0.119; H 1.625 3.852 -1.604; H 0.406 4.404 -0.447; H 0.452 3.650 1.827; H -0.337 2.665 3.966; H -0.663 1.137 3.132; H 0.996 1.722 3.271; H -2.310 2.379 1.600; H -1.947 3.902 2.432; H -1.757 3.777 0.676; C -2.973 -0.718 -2.017; C -2.764 -1.617 -0.810; C -3.797 -1.322 0.272; N -1.424 -1.421 -0.320; C -0.749 -2.292 0.417; C -1.194 -3.696 0.698; N 0.379 -1.785 0.894; C 1.385 -2.558 1.576; C 2.411 -3.105 0.589; C 2.055 -1.682 2.621; H -3.979 -0.835 -2.426; H -2.837 0.328 -1.732; H -2.248 -0.950 -2.799; H -2.902 -2.655 -1.144; H -3.665 -1.982 1.131; H -3.682 -0.293 0.620; H -4.815 -1.448 -0.104; H -0.428 -4.407 0.384; H -1.343 -3.833 1.771; H -2.122 -3.938 0.188; H 0.922 -3.409 2.095; H 3.184 -3.686 1.098; H 2.892 -2.277 0.062; H 1.937 -3.744 -0.159; H 2.511 -0.813 2.139; H 1.324 -1.317 3.344; H 2.835 -2.229 3.155"}}, {"species": "HF", "name": "hydrogen fluoride", "formula": "HF", "smiles": "F", "spin": "singlet"}, {"species": "FeF(iPr-amd)", "name": "(N,N'-diisopropylacetamidinato)fluoroiron", "formula": "C8H17FFeN2", "spin": "quintet", "⟨S²⟩_in_ωB97M-V": 6.014, "spins_tried": ["singlet", "triplet", "quintet"], "starts_relaxed": {"by the learned potential": 46, "by DFT, until clearly higher": 4}, "in_PBE0-D3(BJ)": {"bonds_to_the_centre": [{"ligand": "F", "count": 1, "distances_Å": {"Fe–F": 1.781}, "bond_order": 0.49, "relaxed_force_constant_N_per_m": 350, "ligand's_intrinsic_charge_e": -0.72}, {"ligand": "iPr-amd", "count": 1, "binds": "by 2 of its 2 possible donor atoms", "distances_Å": {"Fe–N": [2.018, 2.022]}, "sum_of_those_bonds'_orders": 0.74, "ligand's_intrinsic_charge_e": -0.55}], "angles_degrees": {"F–Fe–N": [147], "N–Fe–N": [66]}, "centre's_charge_e": {"intrinsic": 1.28, "Bader": 1.34}, "centre's_intrinsic_spin_population": 3.71, "dipole_moment_D": 5.39, "highest_filled_level_eV": -6.08, "orbital_gap_eV": 4.76, "zero_point_energy_kJ_per_mol": 645.4, "entropy_at_298_K_J_per_mol_K": 538, "strongest_harmonic_infrared_bands_[cm⁻¹,km/mol]": [[655, 178], [1363, 121], [1458, 132], [1556, 623], [3124, 156]], "atoms_Å": "Fe 0.000 0.000 0.000; F 1.602 0.116 0.769; C -1.988 2.894 0.975; C -2.787 1.719 0.438; C -3.641 1.093 1.533; N -1.870 0.759 -0.129; C -2.189 -0.158 -1.034; C -3.537 -0.283 -1.672; N -1.182 -0.976 -1.313; C -1.233 -2.011 -2.318; C -0.758 -1.486 -3.668; C -0.384 -3.185 -1.863; H -2.647 3.652 1.400; H -1.306 2.559 1.761; H -1.394 3.353 0.184; H -3.454 2.104 -0.345; H -4.233 0.261 1.148; H -3.002 0.709 2.331; H -4.326 1.828 1.964; H -3.442 -0.356 -2.756; H -4.025 -1.195 -1.324; H -4.178 0.561 -1.432; H -2.265 -2.366 -2.429; H -0.802 -2.267 -4.431; H 0.275 -1.139 -3.590; H -1.367 -0.645 -4.003; H 0.655 -2.871 -1.731; H -0.743 -3.577 -0.910; H -0.403 -3.990 -2.599"}}, {"species": "HiPr-amd", "name": "N,N'-diisopropylacetamidine", "formula": "C8H18N2", "smiles": "CC(=NC(C)C)NC(C)C", "spin": "singlet"}], "run_times": ["search over shapes, conformers and spins, with the learned potential OrbMol-v2, 4 runs (2 to 55 atoms): 10 to 932 s each on 4 vCPUs (AMD EPYC).", "PBE0-D3(BJ) relaxations and vibrations, in the DFT code (55 atoms): 5,247 s on 32 vCPUs (AMD EPYC).", "single points in four functionals, with PBE0's charges and bond orders, in the DFT code, 2 runs (55 atoms): 834 to 886 s each on 32 vCPUs (AMD EPYC).", "PBE0-D3(BJ) relaxations and vibrations, in the DFT code (2 atoms): 4 s on 4 vCPUs (AMD EPYC).", "single points in four functionals, with PBE0's charges and bond orders, in the DFT code (2 atoms): 9 s on 4 vCPUs (AMD EPYC).", "PBE0-D3(BJ) relaxations and vibrations, in the DFT code, 2 runs (28 to 29 atoms): 95 to 1,866 s each on 16 vCPUs (AMD EPYC, Intel Xeon).", "single points in four functionals, with PBE0's charges and bond orders, in the DFT code, 2 runs (28 to 29 atoms): 60 to 788 s each on 16 vCPUs (AMD EPYC, Intel Xeon).", "search for the saddle point, with the learned potential OrbMol-v2 (57 atoms): 5,033 s on 4 vCPUs (AMD EPYC)."]}